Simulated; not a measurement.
{"formula": "Y2MoCrC3", "space_group": "Cm", "property": "plasma frequency and Fermi velocity", "method": {"name": "r²SCAN", "program": "The DFT code and BoltzTraP2 26.3.1", "known_error": "In our tests on 28 metals, its plasma frequencies missed the measured ones by 13% in the median and were mostly too high, most of all in the magnets Fe and FeSn, at 1.7 and 2.6 times the measured."}, "notes": ["BoltzTraP2 interpolated the bands from 558 irreducible k-points. The sums over the Fermi surface are at 300 K, without spin–orbit coupling. The plasma frequency is Drude's, unscreened. All electrons are taken to have one mean free path λ, which isn't calculated. Correlations that make electrons heavier are left out.", "These are the figures of the magnetic order that is given, and can change much with that order.", "The remaining notes are on the crystal's structure and ground state.", "r²SCAN puts the magnetic metals Cr, Fe and Co too low in energy beside many of their compounds, so one that has been made can seem unstable, most of all where that element is among its competing phases.", "r²SCAN can give a metal moments that are too large, or that the real one lacks, and can choose the wrong order."], "values": {"plasma_frequency_eV": 2.37, "rms_fermi_velocity_1e5_m_per_s": 2.74, "resistivity_times_mean_free_path_1e-16_ohm_m2": 26.0, "lowest_plasma_frequency_eV": 1.44, "highest_plasma_frequency_eV": 3.06, "resistivity_times_mean_free_path_along_best_axis_1e-16_ohm_m2": 16.8, "resistivity_times_mean_free_path_along_worst_axis_1e-16_ohm_m2": 58.4, "spin_polarisation_of_current_percent": -12}, "structure": {"cell": {"a": 10.887, "b": 3.409, "c": 5.61, "beta": 106.44}, "sites": [["Y", "2a", 0, 0, 0], ["Y", "2a", 0.2163, 0, 0.6375], ["Mo", "2a", 0.4531, 0, 0.4383], ["Cr", "2a", 0.7615, 0, 0.205], ["C", "2a", 0.3171, 0, 0.0879], ["C", "2a", 0.6101, 0, 0.3141], ["C", "2a", 0.8793, 0, 0.5555]], "relaxed_in": "r²SCAN", "starting_structure": "a calculated one from the Open Quantum Materials Database"}, "ground_state": {"method": "r²SCAN", "program": "dft", "energy_above_hull_meV_per_atom": 30, "magnetic_order": "ferromagnetic"}, "notes_on_the_results": {"notes": ["The plasma frequency is 3.06 eV along b, 2.34 at 2° from [10−1] and 1.44 at 25° from the normal to the ab plane, with a root mean square of 2.37.", "The resistivity times λ is 16.8 × 10⁻¹⁶ Ω m² along b, 25.7 along [10−1] and 58.4 at 23° from the normal to the ab plane, with a harmonic mean of 26.0.", "The mean plasma frequency is 1.58 eV for the majority spin and 1.78 eV for the minority spin, which add in squares. In these sums the two spins have 0.25 and 0.16 states per eV and atom, with root-mean-square velocities of 2.34 and 3.25 × 10⁵ m/s. With one relaxation time, the current's spin polarisation is 12%, in favour of the minority spin."]}, "run_times": {"this_property": ["r²SCAN single point with band energies, 3 runs (7 atoms, 972 k-points, spin-polarised): from 17 s (bands at 218 k-points) to 29 s (bands at 558 k-points) on 16 vCPUs (AMD EPYC), summing to 74 s.", "BoltzTraP2, band interpolation and Boltzmann transport, 2 runs (7 atoms, 7 bands): 4 s (218 irreducible k-points) and 5 s (558 irreducible k-points) on 4 vCPUs (AMD EPYC).", "Together these used 20 vCPU-minutes."]}}